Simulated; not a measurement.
{"formula": "NaLu(SeO4)2", "space_group": "C2/m", "property": "relaxed structure and formation energy", "method": {"name": "r²SCAN", "program": "dft", "known_error": "On oxides and halides in our tests, it missed measured formation enthalpies by 0.07 eV per atom and volumes by 1% on average. Its competing phases and elements may have used any of our builds. Put on one zero, their energies agreed within 0.13 meV per atom in nine of ten, but about one magnetic run in fifty ended in another state."}, "notes": ["A learned potential took the relaxation's first steps, and DFT finished it. No distortion of lower symmetry was looked for, except any that an order of spins or orbitals brings, so the crystal may be unstable against one.", "The hull is built from a list of measured and predicted phases of these elements, in the same method. Most of those were relaxed by a learned potential and then loosely by DFT, which in a few left the potential's cell as it was.", "A label such as O1 counts that element's sites, in the structure's order.", "Through its 6 O, Na shares edges with 2 Lu, and corners with 6 Se. Through its 6 O, Lu shares edges with 2 Na, and corners with 6 Se. Through its 4 O, Se shares corners with 3 Na and 3 Lu.", "The formation energy is relative to bcc Na, hcp Lu (ferromagnetic in r²SCAN, unlike the real metal; the moments lower that metal by about 25 meV per Lu atom), trigonal Se and O₂ molecules.", "The gap in r²SCAN is typically 20 to 30% too narrow, by our tests."], "structure": {"cell": {"a": 8.664, "b": 5.669, "c": 7.295, "beta": 90.82}, "sites": [["Na", "2a", 0, 0, 0], ["Lu", "2c", 0, 0, 0.5], ["Se", "4i", 0.3568, 0, 0.2563], ["O", "4i", 0.2445, 0, 0.4368], ["O", "4i", 0.2664, 0, 0.0628], ["O", "8j", 0.0313, 0.263, 0.7238]], "relaxed_in": "r²SCAN", "before_relaxation": {"source": "a calculated one, made by putting other elements into a structure from the Materials Project or the Crystallography Open Database and relaxing it with the learned potential PET-OMat", "space_group": "C2/m", "cell": {"a": 8.909, "b": 5.708, "c": 7.509, "beta": 91.48}, "sites": [["Na", "2a", 0, 0, 0], ["Lu", "2c", 0, 0, 0.5], ["Se", "4i", 0.35, 0, 0.2618], ["O", "4i", 0.2358, 0, 0.4355], ["O", "4i", 0.2627, 0, 0.068], ["O", "8j", 0.0387, 0.2615, 0.7161]]}}, "values": {"formation_energy_eV_per_atom": -1.634, "energy_above_hull_meV_per_atom": 9, "cohesive_energy_eV_per_atom": 4.4, "band_gap_eV": 4.35, "gap_is_direct": false, "least_direct_gap_eV": 4.37, "density_g_per_cm3": 4.49, "volume_Å3_per_atom": 14.93, "magnetic_order": "none", "dimensions_of_bonding": 3, "is_polar": false, "nearest_neighbours_Å": {"Se–O": 1.6, "Lu–O": 2.17, "Na–O": 2.35}, "neighbours": {"Na": "6 O (2 at 2.35 and 4 at 2.52 Å) [NaO₆ octahedron, angles 72 to 108°]", "Lu": "6 O (2 at 2.17 and 4 at 2.22 Å) [LuO₆ octahedron, angles 84 to 96°]", "Se": "4 O (1 at 1.60, 1 at 1.65 and 2 at 1.66 Å) [SeO₄ tetrahedron, angles 106 to 115°]", "O1": "1 Se at 1.65 Å and 1 Lu at 2.17 Å", "O2": "1 Se at 1.60 Å and 1 Na at 2.35 Å", "O3": "1 Se at 1.66 Å, 1 Lu at 2.22 Å and 1 Na at 2.52 Å"}, "shortest_distances_of_other_pairs_Å": {"Na–Lu": 3.65}, "lowest_mixture_of_other_formulas": [{"formula": "Lu2(SeO4)3", "space_group": "R-3c", "share_of_atoms": 0.708, "formation_energy_eV_per_atom": -1.696, "structure_is_by_analogy": true}, {"formula": "Na2SeO4", "space_group": "Fddd", "share_of_atoms": 0.292, "formation_energy_eV_per_atom": -1.49, "structure_is_from": "the Materials Project"}], "energy_above_that_mixture_meV_per_atom": 2}, "notes_on_the_results": {"notes": ["The crystal lies 9 meV per atom above another structure of this formula, one built by analogy with a form of NaTmS₂O₈, in space group P2_1/m. That structure has a formation energy of −1.643 eV per atom and 14.0 Å³ per atom, and is listed with 24 atoms in its primitive cell. On its own mesh of k-points, that structure's gap is 4.4 eV in r²SCAN.", "No moments survive from a start with parallel spins.", "The band gap is indirect, from the zone-boundary point k = (1, 0, 0) to Γ. The least direct gap lies at Γ. Here k is in the reciprocal axes of the conventional cell."]}, "run_times": {"relaxation_and_ground_state": ["r²SCAN single point, 2 runs (12 atoms): 11 s (48 k-points, spin-polarised) and 37 s (245 k-points) on 4 vCPUs.", "r²SCAN relaxation (12 atoms, 48 k-points, 7 steps): 35 s on 4 vCPUs (Intel Xeon).", "r²SCAN single point with band energies (12 atoms, 48 k-points, bands at 104 k-points): 9 s on 16 vCPUs (Intel Xeon).", "r²SCAN single point with band energies (12 atoms, 48 k-points, bands at 36 k-points): 8 s on 4 vCPUs (AMD EPYC).", "Together these used 8.5 vCPU-minutes."]}}